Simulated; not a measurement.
{"formula": "Ag2Sc2GeO6", "space_group": "C2/m", "property": "Bader charges", "method": {"name": "r²SCAN, with Bader's analysis of the density", "program": "our DFT code", "known_error": "In our tests on over 100 crystals, our DFT code's and VASP's mean charges of an element differed by 0.01 e in the median, and by about 0.3 e at most, in perchlorates, where our DFT code's match a calculation with all the electrons."}, "notes": ["A Bader charge is not an oxidation state: in a salt it's usually smaller, and in an alloy it also counts how the atoms share the space.", "Our own script averages the atoms' charges, and gives any maximum of the density on a bond between two like atoms of a non-metal or metalloid to those atoms.", "The remaining notes are on the crystal's structure and ground state.", "r²SCAN puts Cu's and Ag's filled d levels too high, so such a compound's gap is typically 0.8 to 1.5 eV too narrow, and can close."], "structure": {"cell": {"a": 5.334, "b": 9.336, "c": 6.272, "beta": 99.34}, "sites": [["Ag", "4g", 0, 0.1589, 0], ["Sc", "4h", 0, 0.3379, 0.5], ["Ge", "2c", 0, 0, 0.5], ["O", "4i", 0.3304, 0, 0.6522], ["O", "8j", 0.1175, 0.1554, 0.3346]], "relaxed_in": "r²SCAN", "starting_structure": "a calculated one from the Alexandria database"}, "values": {"mean_charges_e": {"Ag": 0.58, "Sc": 2.09, "Ge": 2.5, "O": -1.31}, "mean_basin_volumes_Å3": {"Ag": 23.7, "Sc": 8.5, "Ge": 6.3, "O": 13.9}}, "ground_state": {"method": "r²SCAN", "program": "our DFT code", "energy_above_hull_meV_per_atom": 88, "magnetic_order": "none"}, "run_times": {"this_property": ["Our DFT code, r²SCAN single point with Bader charges (11 atoms, 240 k-points): 22 s on 4 vCPUs (AMD EPYC)."]}}